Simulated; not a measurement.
{"formula": "Ba11W4O23", "space_group": "P1", "property": "electric field gradients and quadrupole couplings", "method": {"name": "r²SCAN", "program": "dft", "known_error": "In our tests on 74 crystals, 83 quadrupole couplings of various elements lay typically 10% from the measured ones, and within 25% four times in five, though small ones can be far off."}, "notes": ["The gradients are for atoms at rest. Vzz is the tensor's principal value of largest size. A coupling is the size of eQVzz/h, for the isotope's tabulated quadrupole moment Q (Stone, IAEA, INDC(NDS)-0833, 2021). A site's number counts its element's sites in the structure's order.", "Spin–orbit coupling is left out, which can move the gradients at and beside W. In our tests it moved some heavy elements' by next to nothing, and Bi's in Bi₂Se₃ by over half.", "The remaining notes are on the crystal's structure and ground state.", "In a wide-gap oxide of Ti, V, Nb, Ta, Mo or W, the gap in r²SCAN is typically 0 to 15% below the measured edge of absorption, by our tests."], "caution": "Some of these results are doubtful; see the notes after them.", "values": {"sites": {"Ba1": {"Vzz_1e21_V_per_m2": 8.86, "asymmetry": 0.81, "isotope": "137Ba", "quadrupole_coupling_size_MHz": 50.5, "highest_NQR_line_MHz": 27.9}, "Ba2": {"Vzz_1e21_V_per_m2": 13.7, "asymmetry": 0.42, "isotope": "137Ba", "quadrupole_coupling_size_MHz": 78.0, "highest_NQR_line_MHz": 40.1}, "Ba3": {"Vzz_1e21_V_per_m2": 12.3, "asymmetry": 0.95, "isotope": "137Ba", "quadrupole_coupling_size_MHz": 70.3, "highest_NQR_line_MHz": 40.2}, "Ba4": {"Vzz_1e21_V_per_m2": 10.7, "asymmetry": 0.75, "isotope": "137Ba", "quadrupole_coupling_size_MHz": 60.9, "highest_NQR_line_MHz": 33.2}, "Ba5": {"Vzz_1e21_V_per_m2": -6.9, "asymmetry": 0.76, "isotope": "137Ba", "quadrupole_coupling_size_MHz": 39.4, "highest_NQR_line_MHz": 21.5}, "Ba6": {"Vzz_1e21_V_per_m2": -12.5, "asymmetry": 0.83, "isotope": "137Ba", "quadrupole_coupling_size_MHz": 71.2, "highest_NQR_line_MHz": 39.5}, "Ba7": {"Vzz_1e21_V_per_m2": -7.7, "asymmetry": 0.61, "isotope": "137Ba", "quadrupole_coupling_size_MHz": 43.9, "highest_NQR_line_MHz": 23.3}, "Ba8": {"Vzz_1e21_V_per_m2": 7.73, "asymmetry": 0.84, "isotope": "137Ba", "quadrupole_coupling_size_MHz": 44.1, "highest_NQR_line_MHz": 24.5}, "Ba9": {"Vzz_1e21_V_per_m2": -9.06, "asymmetry": 0.17, "isotope": "137Ba", "quadrupole_coupling_size_MHz": 51.7, "highest_NQR_line_MHz": 26.0}, "Ba10": {"Vzz_1e21_V_per_m2": 11.9, "asymmetry": 0.97, "isotope": "137Ba", "quadrupole_coupling_size_MHz": 67.7, "highest_NQR_line_MHz": 38.8}, "Ba11": {"Vzz_1e21_V_per_m2": 17.1, "asymmetry": 0.89, "isotope": "137Ba", "quadrupole_coupling_size_MHz": 97.7, "highest_NQR_line_MHz": 54.9}, "Ba12": {"Vzz_1e21_V_per_m2": -9.73, "asymmetry": 0.36, "isotope": "137Ba", "quadrupole_coupling_size_MHz": 55.5, "highest_NQR_line_MHz": 28.3}, "Ba13": {"Vzz_1e21_V_per_m2": 7.64, "asymmetry": 0.63, "isotope": "137Ba", "quadrupole_coupling_size_MHz": 43.6, "highest_NQR_line_MHz": 23.2}, "Ba14": {"Vzz_1e21_V_per_m2": -8.42, "asymmetry": 0.92, "isotope": "137Ba", "quadrupole_coupling_size_MHz": 48.1, "highest_NQR_line_MHz": 27.2}, "Ba15": {"Vzz_1e21_V_per_m2": 14.9, "asymmetry": 0.6, "isotope": "137Ba", "quadrupole_coupling_size_MHz": 84.8, "highest_NQR_line_MHz": 44.9}, "Ba16": {"Vzz_1e21_V_per_m2": 15.0, "asymmetry": 0.92, "isotope": "137Ba", "quadrupole_coupling_size_MHz": 85.5, "highest_NQR_line_MHz": 48.5}, "Ba17": {"Vzz_1e21_V_per_m2": -7.31, "asymmetry": 0.78, "isotope": "137Ba", "quadrupole_coupling_size_MHz": 41.7, "highest_NQR_line_MHz": 22.9}, "Ba18": {"Vzz_1e21_V_per_m2": 12.9, "asymmetry": 0.51, "isotope": "137Ba", "quadrupole_coupling_size_MHz": 73.6, "highest_NQR_line_MHz": 38.3}, "Ba19": {"Vzz_1e21_V_per_m2": -8.1, "asymmetry": 0.24, "isotope": "137Ba", "quadrupole_coupling_size_MHz": 46.2, "highest_NQR_line_MHz": 23.3}, "Ba20": {"Vzz_1e21_V_per_m2": 8.58, "asymmetry": 0.87, "isotope": "137Ba", "quadrupole_coupling_size_MHz": 49.0, "highest_NQR_line_MHz": 27.4}, "Ba21": {"Vzz_1e21_V_per_m2": -7.73, "asymmetry": 0.79, "isotope": "137Ba", "quadrupole_coupling_size_MHz": 44.1, "highest_NQR_line_MHz": 24.2}, "Ba22": {"Vzz_1e21_V_per_m2": -10.4, "asymmetry": 0.6, "isotope": "137Ba", "quadrupole_coupling_size_MHz": 59.1, "highest_NQR_line_MHz": 31.3}, "W1": {"Vzz_1e21_V_per_m2": 7.96, "asymmetry": 0.49}, "W2": {"Vzz_1e21_V_per_m2": -3.68, "asymmetry": 0.23}, "W3": {"Vzz_1e21_V_per_m2": -38.8, "asymmetry": 0.2}, "W4": {"Vzz_1e21_V_per_m2": 4.04, "asymmetry": 0.99}, "W5": {"Vzz_1e21_V_per_m2": 5.92, "asymmetry": 0.57}, "W6": {"Vzz_1e21_V_per_m2": -11.5, "asymmetry": 0.41}, "W7": {"Vzz_1e21_V_per_m2": -9.05, "asymmetry": 0.84}, "W8": {"Vzz_1e21_V_per_m2": -37.8, "asymmetry": 0.22}, "O1": {"Vzz_1e21_V_per_m2": -3.58, "asymmetry": 0.44, "Vzz_axis": "at 89° to its shortest bond (to W)", "isotope": "17O", "quadrupole_coupling_size_MHz": 2.22, "highest_NQR_line_MHz": 0.643}, "O2": {"Vzz_1e21_V_per_m2": -1.26, "asymmetry": 0.72, "Vzz_axis": "at 89° to its shortest bond (to W)", "isotope": "17O", "quadrupole_coupling_size_MHz": 0.777, "highest_NQR_line_MHz": 0.215}, "O3": {"Vzz_1e21_V_per_m2": -1.1, "asymmetry": 0.4, "Vzz_axis": "at 85° to its shortest bond (to W)", "isotope": "17O", "quadrupole_coupling_size_MHz": 0.678, "highest_NQR_line_MHz": 0.198}, "O4": {"Vzz_1e21_V_per_m2": -4.65, "asymmetry": 0.47, "Vzz_axis": "at 88° to its shortest bond (to W)", "isotope": "17O", "quadrupole_coupling_size_MHz": 2.88, "highest_NQR_line_MHz": 0.83}, "O5": {"Vzz_1e21_V_per_m2": 0.81, "asymmetry": 0.39, "Vzz_axis": "towards a neighbouring W", "isotope": "17O", "quadrupole_coupling_size_MHz": 0.504, "highest_NQR_line_MHz": 0.147}, "O6": {"Vzz_1e21_V_per_m2": -0.64, "asymmetry": 0.01, "Vzz_axis": "at 56° to its shortest bond (to W)", "isotope": "17O", "quadrupole_coupling_size_MHz": 0.395, "highest_NQR_line_MHz": 0.119}, "O7": {"Vzz_1e21_V_per_m2": -0.61, "asymmetry": 0.3, "Vzz_axis": "at 65° to its shortest bond (to W)", "isotope": "17O", "quadrupole_coupling_size_MHz": 0.375, "highest_NQR_line_MHz": 0.111}, "O8": {"Vzz_1e21_V_per_m2": 1.09, "asymmetry": 0.16, "Vzz_axis": "towards a neighbouring W", "isotope": "17O", "quadrupole_coupling_size_MHz": 0.675, "highest_NQR_line_MHz": 0.202}, "O9": {"Vzz_1e21_V_per_m2": -1.15, "asymmetry": 0.57, "Vzz_axis": "at 82° to its shortest bond (to W)", "isotope": "17O", "quadrupole_coupling_size_MHz": 0.711, "highest_NQR_line_MHz": 0.202}, "O10": {"Vzz_1e21_V_per_m2": 0.64, "asymmetry": 0.82, "Vzz_axis": "at 46° to its shortest bond (to W)", "isotope": "17O", "quadrupole_coupling_size_MHz": 0.395, "highest_NQR_line_MHz": 0.108}, "O11": {"Vzz_1e21_V_per_m2": 0.42, "asymmetry": 0.62, "Vzz_axis": "at 65° to its shortest bond (to W)", "isotope": "17O", "quadrupole_coupling_size_MHz": 0.262, "highest_NQR_line_MHz": 0.074}, "O12": {"Vzz_1e21_V_per_m2": 0.62, "asymmetry": 0.9, "Vzz_axis": "at 32° to its shortest bond (to W)", "isotope": "17O", "quadrupole_coupling_size_MHz": 0.384, "highest_NQR_line_MHz": 0.103}, "O13": {"Vzz_1e21_V_per_m2": -3.5, "asymmetry": 0.54, "Vzz_axis": "at 88° to its shortest bond (to W)", "isotope": "17O", "quadrupole_coupling_size_MHz": 2.17, "highest_NQR_line_MHz": 0.619}, "O14": {"Vzz_1e21_V_per_m2": -1.59, "asymmetry": 0.14, "Vzz_axis": "at 15° to its shortest bond (to W)", "isotope": "17O", "quadrupole_coupling_size_MHz": 0.985, "highest_NQR_line_MHz": 0.294}, "O15": {"Vzz_1e21_V_per_m2": -1.19, "asymmetry": 0.15, "Vzz_axis": "at 71° to its shortest bond (to W)", "isotope": "17O", "quadrupole_coupling_size_MHz": 0.738, "highest_NQR_line_MHz": 0.22}, "O16": {"Vzz_1e21_V_per_m2": 1.08, "asymmetry": 0.45, "Vzz_axis": "at 14° to its shortest bond (to W)", "isotope": "17O", "quadrupole_coupling_size_MHz": 0.671, "highest_NQR_line_MHz": 0.194}, "O17": {"Vzz_1e21_V_per_m2": 0.78, "asymmetry": 0.69, "Vzz_axis": "at 43° to its shortest bond (to W)", "isotope": "17O", "quadrupole_coupling_size_MHz": 0.485, "highest_NQR_line_MHz": 0.135}, "O18": {"Vzz_1e21_V_per_m2": 0.44, "asymmetry": 0.85, "Vzz_axis": "at 39° to its shortest bond (to W)", "isotope": "17O", "quadrupole_coupling_size_MHz": 0.27, "highest_NQR_line_MHz": 0.073}, "O19": {"Vzz_1e21_V_per_m2": 1.27, "asymmetry": 0.14, "Vzz_axis": "towards a neighbouring W", "isotope": "17O", "quadrupole_coupling_size_MHz": 0.789, "highest_NQR_line_MHz": 0.236}, "O20": {"Vzz_1e21_V_per_m2": -0.59, "asymmetry": 0.35, "Vzz_axis": "at 87° to its shortest bond (to W)", "isotope": "17O", "quadrupole_coupling_size_MHz": 0.363, "highest_NQR_line_MHz": 0.106}, "O21": {"Vzz_1e21_V_per_m2": -1.55, "asymmetry": 0.45, "Vzz_axis": "towards a neighbouring W", "isotope": "17O", "quadrupole_coupling_size_MHz": 0.957, "highest_NQR_line_MHz": 0.277}, "O22": {"Vzz_1e21_V_per_m2": -1.12, "asymmetry": 0.64, "Vzz_axis": "at 89° to its shortest bond (to W)", "isotope": "17O", "quadrupole_coupling_size_MHz": 0.693, "highest_NQR_line_MHz": 0.195}, "O23": {"Vzz_1e21_V_per_m2": 0.9, "asymmetry": 0.61, "Vzz_axis": "towards a neighbouring W", "isotope": "17O", "quadrupole_coupling_size_MHz": 0.556, "highest_NQR_line_MHz": 0.157}, "O24": {"Vzz_1e21_V_per_m2": -1.0, "asymmetry": 0.5, "Vzz_axis": "at 40° to its shortest bond (to W)", "isotope": "17O", "quadrupole_coupling_size_MHz": 0.616, "highest_NQR_line_MHz": 0.177}, "O25": {"Vzz_1e21_V_per_m2": -1.6, "asymmetry": 0.71, "Vzz_axis": "at 12° to its shortest bond (to W)", "isotope": "17O", "quadrupole_coupling_size_MHz": 0.989, "highest_NQR_line_MHz": 0.274}, "O26": {"Vzz_1e21_V_per_m2": 1.19, "asymmetry": 0.43, "Vzz_axis": "at 18° to its shortest bond (to W)", "isotope": "17O", "quadrupole_coupling_size_MHz": 0.736, "highest_NQR_line_MHz": 0.213}, "O27": {"Vzz_1e21_V_per_m2": -0.64, "asymmetry": 0.82, "Vzz_axis": "at 63° to its shortest bond (to W)", "isotope": "17O", "quadrupole_coupling_size_MHz": 0.398, "highest_NQR_line_MHz": 0.108}, "O28": {"Vzz_1e21_V_per_m2": -3.93, "asymmetry": 0.42, "Vzz_axis": "at 90° to its shortest bond (to W)", "isotope": "17O", "quadrupole_coupling_size_MHz": 2.43, "highest_NQR_line_MHz": 0.706}, "O29": {"Vzz_1e21_V_per_m2": 1.09, "asymmetry": 0.04, "Vzz_axis": "at 88° to its shortest bond (to W)", "isotope": "17O", "quadrupole_coupling_size_MHz": 0.672, "highest_NQR_line_MHz": 0.201}, "O30": {"Vzz_1e21_V_per_m2": -0.67, "asymmetry": 0.56, "Vzz_axis": "at 86° to its shortest bond (to W)", "isotope": "17O", "quadrupole_coupling_size_MHz": 0.412, "highest_NQR_line_MHz": 0.117}, "O31": {"Vzz_1e21_V_per_m2": -0.58, "asymmetry": 0.28, "Vzz_axis": "at 77° to its shortest bond (to W)", "isotope": "17O", "quadrupole_coupling_size_MHz": 0.36, "highest_NQR_line_MHz": 0.107}, "O32": {"Vzz_1e21_V_per_m2": -0.76, "asymmetry": 0.81, "Vzz_axis": "at 51° to its shortest bond (to W)", "isotope": "17O", "quadrupole_coupling_size_MHz": 0.472, "highest_NQR_line_MHz": 0.129}, "O33": {"Vzz_1e21_V_per_m2": -0.78, "asymmetry": 0.61, "Vzz_axis": "at 44° to its shortest bond (to W)", "isotope": "17O", "quadrupole_coupling_size_MHz": 0.483, "highest_NQR_line_MHz": 0.136}, "O34": {"Vzz_1e21_V_per_m2": -0.94, "asymmetry": 0.52, "Vzz_axis": "at 71° to its shortest bond (to W)", "isotope": "17O", "quadrupole_coupling_size_MHz": 0.584, "highest_NQR_line_MHz": 0.167}, "O35": {"Vzz_1e21_V_per_m2": -5.08, "asymmetry": 0.36, "Vzz_axis": "at 89° to its shortest bond (to W)", "isotope": "17O", "quadrupole_coupling_size_MHz": 3.14, "highest_NQR_line_MHz": 0.921}, "O36": {"Vzz_1e21_V_per_m2": -0.88, "asymmetry": 0.52, "Vzz_axis": "at 87° to its shortest bond (to W)", "isotope": "17O", "quadrupole_coupling_size_MHz": 0.546, "highest_NQR_line_MHz": 0.156}, "O37": {"Vzz_1e21_V_per_m2": -0.89, "asymmetry": 0.35, "Vzz_axis": "at 90° to its shortest bond (to W)", "isotope": "17O", "quadrupole_coupling_size_MHz": 0.551, "highest_NQR_line_MHz": 0.161}, "O38": {"Vzz_1e21_V_per_m2": -1.32, "asymmetry": 0.86, "Vzz_axis": "at 19° to its shortest bond (to W)", "isotope": "17O", "quadrupole_coupling_size_MHz": 0.815, "highest_NQR_line_MHz": 0.22}, "O39": {"Vzz_1e21_V_per_m2": -0.47, "asymmetry": 0.76, "Vzz_axis": "at 71° to its shortest bond (to W)", "isotope": "17O", "quadrupole_coupling_size_MHz": 0.293, "highest_NQR_line_MHz": 0.081}, "O40": {"Vzz_1e21_V_per_m2": -0.43, "asymmetry": 0.29, "Vzz_axis": "at 81° to its shortest bond (to W)", "isotope": "17O", "quadrupole_coupling_size_MHz": 0.267, "highest_NQR_line_MHz": 0.079}, "O41": {"Vzz_1e21_V_per_m2": 0.98, "asymmetry": 0.3, "Vzz_axis": "along a", "isotope": "17O", "quadrupole_coupling_size_MHz": 0.608, "highest_NQR_line_MHz": 0.179}, "O42": {"Vzz_1e21_V_per_m2": 1.15, "asymmetry": 0.48, "Vzz_axis": "at 56° to its shortest bond (to W)", "isotope": "17O", "quadrupole_coupling_size_MHz": 0.712, "highest_NQR_line_MHz": 0.205}, "O43": {"Vzz_1e21_V_per_m2": 0.75, "asymmetry": 0.7, "Vzz_axis": "at 21° to its shortest bond (to W)", "isotope": "17O", "quadrupole_coupling_size_MHz": 0.462, "highest_NQR_line_MHz": 0.128}, "O44": {"Vzz_1e21_V_per_m2": 0.87, "asymmetry": 0.85, "Vzz_axis": "at 25° to its shortest bond (to W)", "isotope": "17O", "quadrupole_coupling_size_MHz": 0.538, "highest_NQR_line_MHz": 0.146}, "O45": {"Vzz_1e21_V_per_m2": -4.51, "asymmetry": 0.29, "Vzz_axis": "at 89° to its shortest bond (to W)", "isotope": "17O", "quadrupole_coupling_size_MHz": 2.79, "highest_NQR_line_MHz": 0.825}, "O46": {"Vzz_1e21_V_per_m2": -0.88, "asymmetry": 0.12, "Vzz_axis": "at 33° to its shortest bond (to W)", "isotope": "17O", "quadrupole_coupling_size_MHz": 0.545, "highest_NQR_line_MHz": 0.163}}}, "structure": {"cell": {"a": 12.037, "b": 12.253, "c": 12.359, "alpha": 60.48, "beta": 60.45, "gamma": 60.98}, "sites": [["Ba", "1a", 0, 0, 0], ["Ba", "1a", 0.0097, 0.9262, 0.5585], ["Ba", "1a", 0.0139, 0.5412, 0.5652], ["Ba", "1a", 0.0753, 0.1545, 0.1951], ["Ba", "1a", 0.0914, 0.5957, 0.1914], ["Ba", "1a", 0.0986, 0.1622, 0.6096], ["Ba", "1a", 0.2273, 0.767, 0.7845], ["Ba", "1a", 0.2274, 0.7868, 0.2522], ["Ba", "1a", 0.222, 0.2249, 0.8208], ["Ba", "1a", 0.3398, 0.1974, 0.2483], ["Ba", "1a", 0.3875, 0.5225, 0.5822], ["Ba", "1a", 0.4942, 0.5147, 1.0007], ["Ba", "1a", 0.4862, 0.9486, 0.56], ["Ba", "1a", 0.4986, 0.9649, 0.0317], ["Ba", "1a", 0.6213, 0.1531, 0.6222], ["Ba", "1a", 0.6511, 0.5637, 0.2038], ["Ba", "1a", 0.7243, 0.2137, 0.2356], ["Ba", "1a", 0.6627, 0.5703, 0.6161], ["Ba", "1a", 0.7144, 0.2157, 0.8433], ["Ba", "1a", 0.7175, 0.7442, 0.8085], ["Ba", "1a", 0.7251, 0.8121, 0.2447], ["Ba", "1a", 1.0028, 0.5286, 0.9675], ["W", "1a", 0.3587, 0.3679, 0.9142], ["W", "1a", 0.3589, 0.8706, 0.9078], ["W", "1a", 0.3692, 0.3677, 0.4036], ["W", "1a", 0.3665, 0.8574, 0.4085], ["W", "1a", 0.8528, 0.8765, 0.4058], ["W", "1a", 0.8627, 0.873, 0.8999], ["W", "1a", 0.8629, 0.3729, 0.9006], ["W", "1a", 0.8802, 0.3684, 0.4011], ["O", "1a", 0.2579, 0.5222, 0.3254], ["O", "1a", 0.2476, -0.0175, 0.019], ["O", "1a", 0.252, 0.5292, 0.8163], ["O", "1a", 0.3311, 0.2119, 0.4754], ["O", "1a", 0.2891, 0.4368, 0.0548], ["O", "1a", 0.2384, -0.0469, 0.5306], ["O", "1a", 0.2367, 0.7673, 1.0141], ["O", "1a", 0.246, 0.7604, 0.4717], ["O", "1a", 0.2512, -0.0133, 0.792], ["O", "1a", 0.2099, 0.3019, -0.0021], ["O", "1a", 0.0061, 0.4474, 0.8113], ["O", "1a", 0.2894, -0.0148, 0.2705], ["O", "1a", 0.5174, 0.3743, 0.407], ["O", "1a", 0.2663, 0.3947, 0.5694], ["O", "1a", 0.4454, 0.7278, 0.5459], ["O", "1a", 0.4646, 0.7543, 0.0252], ["O", "1a", 0.5032, 0.4424, 0.8238], ["O", "1a", 0.4783, -0.023, 0.8019], ["O", "1a", 0.4289, 0.2934, 0.7761], ["O", "1a", 0.467, 0.2064, 0.0071], ["O", "1a", 0.4718, 0.3312, 0.2434], ["O", "1a", 0.469, 0.7585, 0.7989], ["O", "1a", 0.4834, -0.0421, 0.3414], ["O", "1a", 0.4999, 0.7565, 0.2917], ["O", "1a", 0.8314, 0.3139, 0.3157], ["O", "1a", 0.7037, 0.0171, 0.473], ["O", "1a", 0.7292, 0.7828, 0.4745], ["O", "1a", 0.737, 0.3424, 0.5541], ["O", "1a", 0.7449, -0.0191, 0.0098], ["O", "1a", 0.7509, 0.7591, 0.007], ["O", "1a", 0.7551, -0.018, 0.7828], ["O", "1a", 0.7188, 0.3004, 0.9931], ["O", "1a", 0.7648, 0.4861, 1.0091], ["O", "1a", 0.775, 0.5141, 0.7737], ["O", "1a", 0.857, 0.5337, 0.2698], ["O", "1a", 0.8173, 0.9712, 0.2416], ["O", "1a", 0.8933, 0.7836, 0.5676], ["O", "1a", 0.9412, 0.4307, 0.4702], ["O", "1a", 0.9737, 0.7696, 0.0119], ["O", "1a", 0.9718, -0.0103, 0.7909], ["O", "1a", 0.9795, 0.7614, 0.7939], ["O", "1a", 0.9813, 0.9642, 0.3402], ["O", "1a", 0.9966, 0.7407, 0.3335], ["O", "1a", 0.954, 0.2344, 1.0261], ["O", "1a", 1.0413, 0.2308, 0.387], ["O", "1a", 0.9569, 0.26, 0.7953]], "relaxed_in": "r²SCAN", "starting_structure": "a calculated one from the Materials Project"}, "ground_state": {"method": "r²SCAN", "program": "dft", "energy_above_hull_meV_per_atom": 5, "magnetic_order": "none"}, "notes_on_the_results": {"notes": ["By Löwdin's projections, O35's p orbital along the axis of Vzz holds 1.70 electrons, and the two across it 1.60 each on average; O4's p orbital along the axis of Vzz holds 1.70 electrons, and the two across it 1.60 each on average; O45's p orbital along the axis of Vzz holds 1.69 electrons, and the two across it 1.60 each on average. These counts move charge from anions to cations, so they compare only between sites with like neighbours, and to about 0.03 electron. In our tests an imbalance of under 0.2 electron followed the gradient poorly.", "We haven't compared a gradient at W1, W2, W3, W4, W5, W6, W7 and W8 with measurement, so the known error doesn't cover it.", "Where the asymmetry is near 1, Vzz's sign and axis say little.", "The remaining notes are on the crystal's structure and ground state.", "The crystal's relaxation moved far from the starting structure."]}, "run_times": {"this_property": ["r²SCAN single point with electric field gradients (76 atoms, 3×3×3 k-mesh): 97 s on 16 vCPUs (AMD EPYC).", "r²SCAN single point (76 atoms, 3×3×3 k-mesh): 3.5 min on 16 vCPUs (AMD EPYC).", "Together these used 81 vCPU-minutes."]}}